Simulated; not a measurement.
{"formula": "LaAsS", "space_group": "Pnma", "property": "dilute substitutional solute", "of": {"solute": "Al"}, "method": {"name": "r²SCAN supercell, relaxed in a fixed cell and corrected for its strain", "program": "dft", "known_error": "In pure non-magnetic metals, plain r²SCAN missed 22 measured heats of solution by 0.13 eV on average and up to 0.5, 32 changes of volume by 0.6 Å³ and up to 3.8, with transition metals' the worst, and 18 bindings with a vacancy by 0.07 eV and up to 0.2, and all three heats at saturation were 0.3 to 0.7 eV too high; no compound was checked."}, "notes": ["One atom of Al took the place of one of La or As or S in a supercell of 96 atoms that repeats every 11.4 Å, and the atoms were relaxed in the fixed cell. Each of three unlike sites was calculated."], "caution": "Some of these results are doubtful; see the notes after them.", "values": {"replaces": "La", "heat_of_solution_from_its_element_eV": 0.65, "chemical_potential_of_the_replaced_atom_for_that_heat_from_its_element_eV": -4.53, "replaces_at_saturation": "As", "heat_of_solution_at_saturation_eV": 1.8, "change_of_volume_Å3_per_solute_atom": -6.2}, "structure": {"cell": {"a": 17.784, "b": 3.975, "c": 4.083}, "sites": [["La", "4c", 0.1464, 0.25, 0.2305], ["As", "4c", 0.0025, 0.25, 0.6965], ["S", "4c", 0.3142, 0.25, 0.2335]], "relaxed_in": "r²SCAN", "starting_structure": "a calculated one from the Materials Project"}, "ground_state": {"method": "r²SCAN", "program": "dft", "energy_above_hull_meV_per_atom": 0, "magnetic_order": "none"}, "notes_on_the_results": {"notes": ["Its heat of solution on La is 0.65 eV, counted from fcc Al (space group Fm-3m). That is for the growth of the host that favours the solute most, with a chemical potential, counted from the element at 0 K, of −4.53 eV for La, in equilibrium with elemental As and solid La₂S₃ from the Materials Project. The heat would be 0.97 eV on As and 2.40 eV on S, in the growth that favours each. So those differences needn't be site preferences. The Al prefers the site of La to that of As by 0.75 eV where the host is grown poorest in La, the site of As to that of La by 0.95 eV where it is poorest in As, and the site of As to that of La by 0.17 eV where it is poorest in S. At saturation the heat on As is 1.80 eV, with chemical potentials, counted from the elements at 0 K, of −0.83 eV for Al and −0.42 eV for As, in equilibrium with solid La₂S₃ from the Materials Project, solid AlAs from the Materials Project and solid LaAs from the Materials Project. The higher the heat at saturation, the less dissolves.", "With the Al on La, relaxing moves the nearest atoms: 5 S by between 0.55 Å inwards and 0.19 Å outwards; 4 As by under 0.01 Å on average. The Al ends 1.05 Å off the site, and as nearest neighbours has 4 S at 2.26 to 2.39 Å. By the cell's stress and the host's bulk modulus, each atom of Al would shrink the crystal by 6.2 Å³, or 26% of a mean atom's volume. This state has no moments, and no run started with one on the solute.", "On As the Al would change the volume by +3.8 Å³, and has 2 As at 2.49 Å.", "With the Al on S, a check fails. With the atom put back, the supercell doesn't return to the crystal's state, but stays 0.24 eV above it. It seems to shift the Fermi level of so small a supercell, which can make its energy far too high. That bears only on a much dearer site's figure.", "No site between the atoms was calculated. Each cell was relaxed again after the Al had been pushed 0.3 Å off its place, so that no symmetry could hold it. That lowered the cell's energy by 0.03 eV for the lone Al on La, and the results above are for that form. A lower form may still have been missed. Zero-point motion and the entropy of vibrations are left out.", "Only the neutral solute was calculated. The host's bands only touch or overlap slightly, so the real crystal may have a gap, and a charged solute may then cost less.", "The remaining notes are on the crystal's structure and ground state.", "Learned potentials relaxed some other structures of this formula and put them higher, and DFT didn't calculate them, so one may still be lower.", "The ground state's bands, in r²SCAN, touch or overlap only slightly, and that functional can close a real gap."]}, "run_times": {"this_property": ["Choice of a supercell: 3 s on 16 vCPUs (AMD EPYC).", "r²SCAN single point, 3 runs (12 atoms, 256 k-points): 28 to 30 s each on 4 vCPUs (AMD EPYC), summing to 86 s.", "r²SCAN single point, 9 runs (96 atoms): from 48 s (4 k-points, spin-polarised) to 4.1 min (32 k-points) on 16 vCPUs (AMD EPYC), summing to 21 min.", "r²SCAN relaxation in a fixed cell, 10 runs (96 atoms, 4 k-points): from 38 s (5 steps) to 1.9 min (8 steps) on 16 vCPUs, summing to 13 min.", "Together these used 9.2 vCPU-hours.", "Its runs, timed or not, include those on the perfect crystal, but not any shared ones behind its elements' energies and its competing phases."]}}